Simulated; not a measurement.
{"subject": "Diffusion of one Si adatom on monolayer WSe₂", "series": ["Adatoms on monolayer WSe₂, in which the adatom changes", "Si adatoms on free-standing monolayers, in which the monolayer changes"], "substrate": "The cell has W₁₆Se₃₂ and one adatom, in 13.20 × 13.20 Å at 60°, and is 18.8 Å high. The sheet is free-standing, with no atom held, and its unstrained r²SCAN+rVV10 lattice constant is 3.299 Å. The clean slab was relaxed in each semilocal method, also from one random shake, which found nothing lower by over 0.02 eV.", "method": {"r²SCAN+rVV10": "Plane-wave PAW in the DFT code, with a cutoff of 450 eV (the middle of a smooth one), 2 × 2 k-points centred on Γ, Gaussian smearing of 0.01 eV extrapolated to zero, and a dipole correction. Spin is collinear, with a free moment. Each site and saddle is converged to 0.03 eV/Å on DFT's own forces, and each saddle's DFT curvature along its path is negative or nearly zero, unless a doubt says otherwise. Forces had an SCF tolerance of 1e-6 eV an atom, which is looser than the default. Each energy had the default, and the program's search for lower electronic states.", "rev-vdW-DF2": "Converged in the same way at its own lattice constant (+0.2%), with a cutoff of 420 eV. r²SCAN+rVV10's points didn't give its barriers, so it had a search of its own, from those paths.", "PBEsol": "Converged in the same way at its own lattice constant (-0.9%), with a cutoff of 420 eV. r²SCAN+rVV10's points didn't give its barriers, so it had a search of its own, from those paths.", "HSE06+D3(BJ)": "Single points on r²SCAN+rVV10's structures, at 420 eV, with the search for lower electronic states. D3 has its published weights, under which its coefficients can jump along a path, so the barriers are HSE06's without it. Only each route's highest saddle was repeated.", "search": "The learned potential PET-MAD-S v1.6.0, corrected to this case's 25 r²SCAN+rVV10 points, proposed the structures. From 6 unlike places it found 1 site and traced 1 path between sites. Exchange with the surface's atoms isn't covered. Every energy here is DFT's, but which sites a saddle joins, and the stability of each point in other directions, rest on that corrected potential.", "left_out": "The energies have no zero-point or thermal part, and no spin–orbit coupling. The cell is neutral, and the surface has no defects but those named."}, "known_errors": ["Against 87 measured barriers on flat faces, mostly of metals, r²SCAN+rVV10's median error is 26% (0.08 eV), more often too high than too low, which misses our mark of 20%. Between cases that share an adatom or a substrate and differ by over 0.1 eV, it has the right order in 169 of 186 pairs, with a mean error of 47% of the mean difference. The measurements have errors too, and those of different laboratories sometimes differ severalfold. Only 9 of them aren't on metals (Ge(001), Si(001), TiO2(110), graphene), and there the median error is 31% (0.09 eV), or 26% in PBEsol.", "Against 26 measured adsorption energies of metal atoms, nearly all on metals, r²SCAN+rVV10's median error is 26% (0.53 eV; always guessing the measured median gives 15%), and it binds too strongly in 21. That misses our mark of 10%.", "A harder search from other starts, begun on another potential, was made for 10 random cases of this sort. It changed 1 of 8 barriers by over 0.03 eV (+0.03 eV), and 1 more had a value in only one of the searches. Rearranged structures are only met by chance, and it met one over 0.1 eV below the usual search's lowest in none of those cases. In one its lowest site was 0.4 eV (15%) higher.", "In 5 random cases on sheets, a wider cell changed barriers by a mean of 0.01 eV (2% of their mean size) and at most 0.02 eV, and adsorption energies by a mean of 0.03 eV (1% of their mean size) and at most 0.08 eV. In 1 case the larger cell gave no barrier."], "meanings": "An adsorption energy is from the clean slab and the free atom, and is negative where the atom binds. A barrier for hopping is the highest saddle on the lowest route that was found from the adatom's lowest site to a copy of it, less that site's energy. A structure counts as rearranged, and not as a site, if an atom of the slab has left its place, or if the adatom lies over 2 Å below where it would touch the slab from above (by covalent radii).", "doubts": ["Some of these results are doubtful; see the notes after them."], "energies_eV": {"barrier for hopping, in the easiest direction": {"r²SCAN+rVV10": 0.379, "HSE06": 0.39}, "adsorption energy": {"r²SCAN+rVV10": -1.195, "rev-vdW-DF2": -1.195, "PBEsol": -1.293, "HSE06+D3(BJ)": -1.382}}, "not_found": ["rev-vdW-DF2 has no barrier for hopping in the easiest direction, as it didn't converge on a saddle at the top of the path.", "PBEsol has no barrier for hopping in the easiest direction, as it didn't converge on a saddle at the top of the path."], "agreement_between_methods": ["The barrier for hopping spans 0.011 eV among these 2 methods, or 3% of their mean size.", "The adsorption energy spans 0.187 eV among these 4 methods, or 15% of their mean size.", "They agree on the sign of each energy that more than one of them gives."], "rates_per_second": {"about": "At 25, 100, 250 and 400 °C, for crossing one copy of that saddle from the site that its barrier counts from, by transition-state theory with no tunnelling or recrossing. Every method takes r²SCAN+rVV10's prefactors, which treat the adatom alone, on a held slab, as a quantum harmonic oscillator. The prefactors haven't been checked against measurements, and an error of 0.1 eV in a barrier changes a rate 49-fold at 25 °C and 5.6-fold at 400 °C.", "hopping, in the easiest direction": {"prefactor": "8.0e11, 8.0e11, 7.9e11, 7.9e11 (from vibrations of 1.5, 1.5 and 7.5 THz at the site, and 3.2 and 6.4 THz across the saddle)", "r²SCAN+rVV10": "3.1e5, 6.1e6, 1.8e8, 1.2e9", "HSE06": "2.0e5, 4.3e6, 1.4e8, 9.5e8", "fastest_over_slowest": "1.5, 1.4, 1.3, 1.2"}}, "routes_in_r²SCAN+rVV10": {"barrier for hopping, in the easiest direction": "Routes of this height span the whole plane. On the corrected potential one of them has 1 move, of 3.3 Å, and advances by (-3.3, 0.0) Å."}, "sites_and_saddles_in_r²SCAN+rVV10": {"lowest site": {"place": "the site above Se", "nearest_neighbours_A": "1 Se at 2.36", "height_over_the_clean_slab's_outermost_atom_A": 2.33, "most_displaced_atom_of_the_slab": "W, by 0.04 Å", "adatom's_Bader_charge_e": 0.27, "adatom's_Hirshfeld_moment_muB": 1.36, "cell's_moment_muB": 2.0, "highest_filled_and_lowest_empty_level_at_the_sampled_k_points_from_the_vacuum_eV": {"r²SCAN+rVV10": [-4.89, -3.7], "HSE06+D3(BJ)": [-5.04, -3.47]}, "atoms_around_the_adatom_A": "Si 0.00 0.00 0.00; Se 0.01 0.00 -2.36; Se -3.29 0.00 -2.32; Se -1.64 -2.86 -2.32; Se -1.64 2.86 -2.32; Se 1.67 -2.86 -2.32; Se 1.66 2.86 -2.32; Se 3.32 0.00 -2.32"}, "saddle of the hop": {"energy_over_the_lowest_site_eV": 0.379, "place": "0.9 Å from a bond's middle", "nearest_neighbours_A": "2 Se at 2.47", "height_over_the_clean_slab's_outermost_atom_A": 1.9, "most_displaced_atom_of_the_slab": "Se, by 0.05 Å", "adatom's_Bader_charge_e": 0.44, "adatom's_Hirshfeld_moment_muB": 0.2, "highest_filled_and_lowest_empty_level_at_the_sampled_k_points_from_the_vacuum_eV": {"r²SCAN+rVV10": [-4.25, -3.75], "HSE06+D3(BJ)": [-4.29, -3.54]}, "adatom's_rough_share_of_the_motion_along_the_path": 0.9, "atoms_around_the_adatom_A": "Si 0.00 0.00 0.00; Se 1.62 0.04 -1.86; Se -1.64 0.04 -1.86; Se -0.01 2.88 -1.88; Se -0.01 -2.87 -1.89; W -0.01 -0.97 -3.55"}}, "in_the_other_searches": {"rev-vdW-DF2": {"lowest site": {"place": "the site above Se", "nearest_neighbours_A": "1 Se at 2.39", "size_of_the_adatom's_moment_muB": 1.34}}, "PBEsol": {"lowest site": {"place": "the site above Se", "nearest_neighbours_A": "1 Se at 2.35", "size_of_the_adatom's_moment_muB": 1.31}}}, "clean_surface": {"band_edges_on_a_Γ_centred_3x3_mesh_from_the_vacuum_eV": {"r²SCAN+rVV10": [-5.35, -3.64], "HSE06+D3(BJ)": [-5.48, -3.44]}, "the_same_at_the_k_points_of_the_adatom's_runs,_which_can_miss_the_edges": {"r²SCAN+rVV10": [-5.51, -3.41], "HSE06+D3(BJ)": [-5.66, -3.18]}}, "free_atom": {"moment_muB": {"r²SCAN+rVV10": 2.0, "rev-vdW-DF2": 2.0, "PBEsol": 2.0, "HSE06+D3(BJ)": 2.0}}, "notes_on_the_results": {"doubts": ["In r²SCAN+rVV10 and HSE06+D3(BJ) the spin differs between a site and its saddle. The barrier assumes that it changes freely, and a crossing of the two states elsewhere on the path could lie higher."]}, "run_times": ["r²SCAN+rVV10 scan of a sheet's lattice constant in the DFT code (3 atoms): 15 s on 8 vCPUs (AMD EPYC).", "r²SCAN+rVV10 relaxation of a clean slab (48 atoms): 190 s on 16 vCPUs (AMD EPYC).", "search for sites and paths on the learned potential PET-MAD-S v1.6.0 (49 atoms): 205 s on 8 vCPUs (AMD EPYC).", "r²SCAN+rVV10 single points that steer the search in the DFT code, 5 runs (49 atoms): 336 to 724 s each on 16 vCPUs (Intel Xeon).", "search for sites and paths on the learned potential PET-MAD-S v1.6.0, corrected to the DFT points so far, 16 runs (49 atoms): 75 to 233 s each on 8 vCPUs (AMD EPYC, Intel Xeon).", "r²SCAN+rVV10 points that settle a minimum, and its search for lower states, in the DFT code (49 atoms): 415 s on 16 vCPUs (AMD EPYC 9755).", "r²SCAN+rVV10 points that settle a saddle, and its search for lower states, in the DFT code (49 atoms): 3,575 s on 16 vCPUs (Intel Xeon 6975P-C).", "r²SCAN+rVV10 single point of a clean slab, with the search for lower states, in the DFT code (48 atoms): 168 s on 16 vCPUs (AMD EPYC).", "r²SCAN+rVV10 states of a free atom in the DFT code (1 atoms): 172 s on 8 vCPUs (AMD EPYC).", "r²SCAN+rVV10 single point of a clean slab, for its band edges, in the DFT code (48 atoms): 8 s on one H200.", "r²SCAN+rVV10 single points for the adatom's vibrations in the DFT code, 2 runs (49 atoms): 429 to 656 s each on 16 vCPUs (Intel Xeon).", "rev-vdW-DF2 scan of a sheet's lattice constant in the DFT code (3 atoms): 22 s on 8 vCPUs (AMD EPYC).", "rev-vdW-DF2 relaxation of a clean slab, 2 runs (48 atoms): 28 to 226 s each on 16 vCPUs (Intel Xeon).", "rev-vdW-DF2 single point of a clean slab, with the search for lower states, in the DFT code (48 atoms): 161 s on 16 vCPUs (Intel Xeon).", "rev-vdW-DF2 states of a free atom in the DFT code (1 atoms): 184 s on 8 vCPUs (AMD EPYC).", "rev-vdW-DF2 points that settle a minimum, and its search for lower states, in the DFT code, 2 runs (49 atoms): 206 to 686 s each on 16 vCPUs (AMD EPYC, Intel Xeon).", "rev-vdW-DF2 points that settle a saddle, and its search for lower states, in the DFT code, 3 runs (49 atoms): 1,921 to 2,541 s each on 16 vCPUs (AMD EPYC, Intel Xeon).", "rev-vdW-DF2 single points that steer the search in the DFT code, 2 runs (49 atoms): 88 to 367 s each on 16 vCPUs (AMD EPYC, Intel Xeon).", "PBEsol scan of a sheet's lattice constant in the DFT code (3 atoms): 18 s on 8 vCPUs (AMD EPYC).", "PBEsol relaxation of a clean slab, 2 runs (48 atoms): 20 to 72 s each on 16 vCPUs (AMD EPYC, Intel Xeon).", "PBEsol single point of a clean slab, with the search for lower states, in the DFT code (48 atoms): 121 s on 16 vCPUs (Intel Xeon).", "PBEsol states of a free atom in the DFT code (1 atoms): 39 s on 8 vCPUs (AMD EPYC).", "PBEsol points that settle a minimum, and its search for lower states, in the DFT code, 3 runs (49 atoms): 134 to 216 s each on 16 vCPUs (AMD EPYC).", "PBEsol points that settle a saddle, and its search for lower states, in the DFT code, 11 runs (49 atoms): 108 to 2,976 s each on 16 vCPUs (AMD EPYC, Intel Xeon).", "PBEsol single points that steer the search in the DFT code (49 atoms): 126 s on 16 vCPUs (Intel Xeon).", "HSE06+D3(BJ) single point of a clean slab, with the search for lower states, in the DFT code (48 atoms): 1,375 s on 32 vCPUs (AMD EPYC 9755).", "HSE06+D3(BJ) states of a free atom in the DFT code (1 atoms): 82 s on 8 vCPUs (AMD EPYC).", "HSE06+D3(BJ) single point of a clean slab, for its band edges, in the DFT code (48 atoms): 103 s on 32 vCPUs (AMD EPYC 9755).", "HSE06+D3(BJ) single points, with the search for lower states, in the DFT code (49 atoms): 3,478 s on 32 vCPUs (Intel Xeon)."]}